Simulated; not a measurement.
{"formula": "Mn3NiN", "space_group": "Pm-3m", "property": "surface energy and work function", "of": {"face": "(1 1 0)", "terminations": ["MnNiN, with 2 Mn at 1.38 Å beneath it as cut", "2 Mn, with MnNiN at 1.38 Å beneath it as cut"]}, "method": {"name": "r²SCAN on a slab", "program": "dft", "known_error": "In our r²SCAN tests on four faces of Fe and Ni, work functions were 0.25 to 1.0 eV too low, and Fe's mean surface energy matched measurement; other magnets' are untested."}, "notes": ["The slab was started in the crystal's magnetic order, and no other was tried at the face.", "The surface stress is rough: in our test on one face of a metal, it went from 0.8 to 1.9 N/m with the mesh and the thickness.", "The moments are sizes, for each element's outermost atoms, however deep those lie. Each is within a sphere whose radius is about 0.4 of its atom's shortest bond, so a change in that bond at the face changes the value by that alone.", "The cut breaks 28.3 Mn–Mn (2.70 to 2.78 Å), 28.3 Mn–Ni (2.70 to 2.78 Å) and 9.4 Mn–N (1.95 Å) bonds per nm², for the two new faces together.", "The slab's two sides differ, so its energy and stress are their means, and any pair of numbers is in the order of the terminations.", "The slab is bare and stoichiometric. A learned potential (PET-OMat) chose its cut and starting positions, from which r²SCAN relaxed it, with its middle held. A reconstruction may have been missed, and no other thickness was tried.", "The remaining notes are on the crystal's structure and ground state.", "r²SCAN can give a metal moments that are too large, or that the real one lacks, and can choose the wrong order.", "r²SCAN's large moments on Mn made several metals' volumes over 5% too large in our tests."], "caution": "The crystal's structure or ground state is in some doubt; see the notes after the results.", "values": {"mean_surface_energy_J_per_m2": 1.78, "work_function_eV": [4.16, 3.86], "mean_tensile_surface_stress_averaged_over_directions_N_per_m": 1.3, "outer_atoms_move_out_from_slab_middle_A": [{"Mn": 0.09, "N": 0.02, "Ni": -0.37}, {"Mn": -0.05}], "moment_within_spheres_of_topmost_atoms_μB": [{"Mn": 3.26, "Ni": 0.44}, {"Mn": 3.59, "Ni": 0.36}], "their_moment_within_spheres_in_the_crystal_μB": [{"Mn": 2.87, "Ni": 0.42}, {"Mn": 3.08, "Ni": 0.42}]}, "structure": {"cell": {"a": 3.88}, "sites": [["Mn", "3c", 0, 0.5, 0.5], ["Ni", "1a", 0, 0, 0], ["N", "1b", 0.5, 0.5, 0.5]], "relaxed_in": "r²SCAN", "starting_structure": "a measured one from the Crystallography Open Database", "slab": {"atoms": 40, "thickness_A": 11.0, "surface_cell": {"a": 5.51, "b": 7.7, "gamma": 90.0}}}, "ground_state": {"method": "r²SCAN", "program": "dft", "energy_above_hull_meV_per_atom": 53, "magnetic_order": "antiferromagnetic"}, "notes_on_the_results": {"notes": ["Another cut of this face gives 1.66 J/m².", "The remaining notes are on the crystal's structure and ground state.", "In its magnetic order, a distortion strains the crystal by up to 0.8% and shifts atoms by up to 0.06 Å, which is averaged out in the structure that is given."]}, "run_times": {"this_property": ["The learned potential PET-OMat, first guess at the structure, which DFT may not use (10 atoms): 8 s on 4 vCPUs (Intel Xeon).", "The learned potential PET-OMat, screening and relaxations of candidate slabs, 3 runs (at most 96 atoms): from 50 s (1 face) to 3.3 min (7 faces) on 16 vCPUs, summing to 5.2 min.", "r²SCAN relaxation in a fixed cell, 5 runs (spin-polarised, cell with vacuum): from 73 s (40 atoms, 35 k-points, 5 steps) to 9.9 min (50 atoms, 28 k-points, 10 steps) on 16 vCPUs (AMD EPYC), summing to 20 min.", "r²SCAN single point, 8 runs (spin-polarised): from 22 s (10 atoms, 1,764 k-points) to 5.0 min (50 atoms, 60 k-points, cell with vacuum) on 16 vCPUs (AMD EPYC), summing to 17 min.", "Together these used 11 vCPU-hours.", "These runs were for 5 cuts of its faces together."]}}